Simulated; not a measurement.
{"material": "Cu2HgSnTe4", "space_group": "I-42m (121)", "method": "Plane-wave PAW DFT in our DFT code, on a perfect, fully ordered crystal, which may really be disordered, or stable only at another pressure or temperature. The main method, r²SCAN, relaxed it at 0 K within its space group, and searched its primitive cell for a lower electronic or magnetic state. Its Fermi surface is in r²SCAN, PBEsol, LAK (the meta-GGA of Lebeda, Aschebrock and Kümmel), HSE06 and r²SCAN with spin–orbit coupling, all from that structure and any moments, with no further search. Spin–orbit coupling is left out unless it's named. The interpolated bands were cut into sheets at a row of energies, for a thermal mean at 295 K, and Chambers's formula was summed over the electrons' semiclassical orbits on them, without magnetic breakdown. Except in any section on phonons, the scattering isn't calculated. Every state is assumed to have either the same mean free path λ or the same relaxation time, whose size then cancels from the weak-field Hall coefficient.", "definitions": "The Hall tensor R is that of E = (R B) × J, and is negative for electrons. Its mean is a third of its trace. The Hall density is 1/|eR|, from that mean, and counts the carriers only for a single round pocket. ρλ is the resistivity times an equal path, and its mean is that of the mean conductivity. The Hall mobility is the size of the mean R over the mean resistivity, so in an anisotropic metal it mixes directions. It's left out where the anisotropy is extreme, or puts it above the mobility for every choice of axes. The ballistic conductance is per area of the named plane. x lies along a, y in the plane of a and b, and z at right angles to both.", "tests": "Our tests, as shares of a Hall tensor's largest component (or of 0.5e-10 m³/C, if that is more), for assumed scattering: in the main method, finer meshes and sheets moved about 4,000 metals' tensors at 0 K by a median 0.3%, about one in 100 by over 10%, and the worst by 56%. Our own sum over the triangles stands in for the orbits where the usual sheets failed, where ρλ differs over tenfold between directions, or where the tensors at 0 and 295 K lie very far apart. In PBEsol, VASP with BoltzTraP2 repeated 131 cells of up to 8 atoms within a median 2.5% for equal paths and 5% for equal times, though a tenth were over about 20% off, and the worst 73%. The finer settings moved the mean transverse magnetoresistance at 100 T nm by a median 0.3% of itself and up to 20%, where it's over 0.001%. HSE06's k-mesh is twice as coarse as the others', and neither it nor the phonons' meshes were tested.", "lab_check": "Our Hall coefficients missed their lab check, which was fixed beforehand for equal paths. In 15 nonmagnetic compounds at room temperature, two of them silicides and none an aluminide, the main method's differed from the measured ones by a median 59%, with one sign wrong, and 5 of 14 elements' signs were wrong too. For equal times the compounds' differed by 57%, with no sign wrong. With the phonons' own scattering they differed by 39%, with no sign wrong, in the 14 that gave a value. Most of the measurements are of films or were read off figures, and three doubtful ones were left out. Other studies of three of our worst misses, which we looked for only afterwards, differ from those used by up to tenfold and lie nearer to ours, so these figures may overstate our errors up to twofold.", "doubts": ["Dispersion may matter to its structure, and was left out, so any weakly bound layers or chains may lie too far apart.", "Some of these results are doubtful; see the notes after them."], "with_the_phonons'_scattering": "Its phonons weren't calculated, so its stability is unchecked too.", "Hall_coefficient_at_295_K_for_assumed_scattering_1e-10_m3_C": {"r²SCAN": {"equal_mean_free_paths": {"field along a": -343.0, "field along c": -964.0, "mean": -550.0}, "equal_relaxation_times": {"field along a": -2050.0, "field along c": -2470.0, "mean": -2190.0}}, "PBEsol": {"equal_mean_free_paths": {"field along a": 60.1, "field along c": -89.0, "mean": 10.4}, "equal_relaxation_times": {"field along a": -339.0, "field along c": -431.0, "mean": -370.0}}, "r²SCAN with spin–orbit coupling": {"equal_mean_free_paths": {"field along a": -111.0, "field along c": -222.0, "mean": -148.0}, "equal_relaxation_times": {"field along a": -611.0, "field along c": -760.0, "mean": -661.0}}}, "no_result": {"LAK": "It has a gap, or at least no Fermi surface that could be resolved at 0 K.", "HSE06": "It has a gap, or at least no Fermi surface that could be resolved at 0 K."}, "its_mean_for_equal_paths": {"sign": "The methods disagree on its sign.", "range_across_methods_1e-10_m3_C": 560.0, "as_percent_of_their_mean_size": 240.0, "equal_times_give_the_opposite_sign_in": ["PBEsol"]}, "from_that_mean": {"r²SCAN": {"sign": "as of electrons", "Hall_density_1e22_per_cm3": 0.0113, "Hall_density_per_atom": 0.00343, "Hall_mobility_for_each_nm_of_path_cm2_V_s": 6.08}, "r²SCAN with spin–orbit coupling": {"sign": "as of electrons", "Hall_density_1e22_per_cm3": 0.0422, "Hall_density_per_atom": 0.0128, "Hall_mobility_for_each_nm_of_path_cm2_V_s": 3.3}}, "by_band_in_r²SCAN_for_equal_paths": {"about": "The bands near the Fermi level, upwards in energy, but for those with next to no part. Two that a screw axis sticks together on a face of the zone count as one.", "bands": [{"percent_of_the_conductivity": 0.0, "part_of_the_mean_Hall_coefficient_1e-10_m3_C": 1.35}, {"percent_of_the_conductivity": 8.5, "part_of_the_mean_Hall_coefficient_1e-10_m3_C": 243.0}, {"percent_of_the_conductivity": 34.8, "part_of_the_mean_Hall_coefficient_1e-10_m3_C": 507.0}, {"percent_of_the_conductivity": 56.7, "part_of_the_mean_Hall_coefficient_1e-10_m3_C": -1300.0}]}, "magnetoresistance": {"about": "The rise of the resistivity in a field, in % and to no finer than 0.001, for equal paths. It depends only on the field times the path. A mean is over fields and currents along x, y and z. These values have no lab check.", "transverse_mean": {"r²SCAN": {"100 T nm": 7.4, "1000 T nm": 330.0}, "PBEsol": {"100 T nm": 4.6, "1000 T nm": 190.0}, "r²SCAN with spin–orbit coupling": {"100 T nm": 4.1, "1000 T nm": 220.0}}, "longitudinal_mean": {"r²SCAN": {"100 T nm": 1.8, "1000 T nm": 11.0}, "PBEsol": {"100 T nm": 1.9, "1000 T nm": 16.0}, "r²SCAN with spin–orbit coupling": {"100 T nm": 0.25, "1000 T nm": 2.8}}, "in_r²SCAN_at_100_T_nm": {"field along x": {"current along x": 2.0, "current along y": 7.8, "current along z": 7.3}, "field along y": {"current along x": 7.8, "current along y": 2.0, "current along z": 7.3}, "field along z": {"current along x": 7.0, "current along y": 7.0, "current along z": 1.4}}}, "Fermi_surface": {"r²SCAN": {"rho_lambda_1e-16_ohm_m2": {"along a": 883.0, "along c": 953.0, "mean": 905.0}, "mean_speed_1e5_m_s": 3.48, "ballistic_conductance_1e15_S_m2": {"(001)": 0.00781, "(100)": 0.00823, "(110)": 0.00848, "(101)": 0.00831, "(111)": 0.00847}}, "PBEsol": {"rho_lambda_1e-16_ohm_m2": {"along a": 270.0, "along c": 289.0, "mean": 276.0}, "mean_speed_1e5_m_s": 4.01, "ballistic_conductance_1e15_S_m2": {"(001)": 0.0253, "(100)": 0.0269, "(110)": 0.0277, "(101)": 0.0273, "(111)": 0.0277}}, "r²SCAN with spin–orbit coupling": {"rho_lambda_1e-16_ohm_m2": {"along a": 443.0, "along c": 462.0, "mean": 449.0}, "mean_speed_1e5_m_s": 3.88, "ballistic_conductance_1e15_S_m2": {"(001)": 0.0151, "(100)": 0.0156, "(110)": 0.0165, "(101)": 0.0167, "(111)": 0.0172}}}, "at_0_K": {"Hall_coefficient_1e-10_m3_C": {"r²SCAN": {"equal_mean_free_paths": {"field along a": 817.0, "field along c": -1000.0, "mean": 210.0}, "equal_relaxation_times": {"field along a": -3040.0, "field along c": -4030.0, "mean": -3370.0}}, "PBEsol": {"equal_mean_free_paths": {"field along a": 136.0, "field along c": -64.8, "mean": 68.9}, "equal_relaxation_times": {"field along a": -380.0, "field along c": -508.0, "mean": -423.0}}, "LAK": "It has a gap, or at least no Fermi surface that could be resolved at 0 K.", "HSE06": "It has a gap, or at least no Fermi surface that could be resolved at 0 K.", "r²SCAN with spin–orbit coupling": {"equal_mean_free_paths": {"field along a": -94.0, "field along c": -186.0, "mean": -125.0}, "equal_relaxation_times": {"field along a": -685.0, "field along c": -859.0, "mean": -743.0}}}, "largest_change_of_a_component_with_finer_meshes_and_sheets_in_r²SCAN": {"equal_mean_free_paths": {"1e-10_m3_C": 4.1, "percent_of_the_largest_component": 0.4}, "equal_relaxation_times": {"1e-10_m3_C": 6.9, "percent_of_the_largest_component": 0.2}}}, "second_code": {"method": "VASP 6.6.1's PBEsol bands on the same structure, interpolated by BoltzTraP2 and summed at 295 K by our own code. That interpolation converges slowly where bands cross, so its values on a coarser mesh are given too.", "Hall_coefficient_1e-10_m3_C_from_1920_distinct_k_points": {"equal_mean_free_paths": {"field along a": 60.3, "field along c": -87.9, "mean": 10.9}, "equal_relaxation_times": {"field along a": -335.0, "field along c": -425.0, "mean": -365.0}}, "Hall_coefficient_1e-10_m3_C_from_864_distinct_k_points": {"equal_mean_free_paths": {"field along a": 61.7, "field along c": -90.9, "mean": 10.9}, "equal_relaxation_times": {"field along a": -335.0, "field along c": -428.0, "mean": -366.0}}, "largest_difference_from_dft's_PBEsol_as_percent_of_its_largest_component": {"equal_mean_free_paths": 1.2, "equal_relaxation_times": 1.5}}, "copper_calculated_likewise": {"Hall_coefficient_at_295_K_1e-10_m3_C": {"with_the_phonons'_scattering": {"r²SCAN": -0.399, "PBEsol": -0.389, "RPBE": -0.477}, "equal_mean_free_paths": {"r²SCAN": -0.357, "PBEsol": -0.358, "LAK": -0.35, "HSE06": -0.375}, "equal_relaxation_times": {"r²SCAN": -0.452, "PBEsol": -0.453, "LAK": -0.444, "HSE06": -0.472}}, "transverse_magnetoresistance_at_100_T_nm_percent": {"r²SCAN": 0.027, "PBEsol": 0.027, "LAK": 0.027, "HSE06": 0.028}}, "structure_in_r²SCAN": {"conventional_cell": {"lengths_A": [6.2572, 6.2572, 12.3667], "angles_deg": [90.0, 90.0, 90.0]}, "primitive_vectors_A": [[-3.1286, 3.1286, 6.1834], [3.1286, -3.1286, 6.1834], [3.1286, 3.1286, -6.1834]], "fractional_sites": [["Cu", 0.75, 0.25, 0.5], ["Cu", 0.25, 0.75, 0.5], ["Hg", 0.0, 0.0, 0.0], ["Sn", 0.5, 0.5, 0.0], ["Te", 0.6048, 0.6048, 0.4945], ["Te", 0.1103, 0.1103, 0.5055], ["Te", 0.3952, 0.8897, 0.0], ["Te", 0.8897, 0.3952, 0.0]]}, "notes_on_the_results": {"doubts": ["In r²SCAN, PBEsol and r²SCAN with spin–orbit coupling its Fermi surface is small, so a slight shift of its bands or slight doping could change these values greatly.", "It has a gap, or nearly one, in LAK and HSE06, so it may be no metal. A hybrid's coarse mesh can open a false gap."]}, "run_times": ["r²SCAN relaxation of the crystal, with a search for lower electronic states, in our DFT code (8 atoms): 503 s on 32 vCPUs (Intel Xeon).", "r²SCAN Fermi sheets at 295 K, with their orbits in a magnetic field, in our DFT code (8 atoms): 105 s on 16 vCPUs (Intel Xeon).", "r²SCAN Fermi sheets at 0 K, with their orbits in a magnetic field, in our DFT code, 2 runs (8 atoms): 40 to 121 s each on 16 vCPUs (Intel Xeon).", "PBEsol Fermi sheets at 295 K, with their orbits in a magnetic field, in our DFT code (8 atoms): 103 s on 16 vCPUs (Intel Xeon).", "PBEsol Fermi sheets at 0 K, with their orbits in a magnetic field, in our DFT code (8 atoms): 22 s on 16 vCPUs (AMD EPYC).", "LAK Fermi sheets at 295 K, with their orbits in a magnetic field, in our DFT code (8 atoms): 188 s on 16 vCPUs (Intel Xeon).", "LAK Fermi sheets at 0 K, with their orbits in a magnetic field, in our DFT code (8 atoms): 63 s on 16 vCPUs (AMD EPYC).", "HSE06 Fermi sheets at 295 K, with their orbits in a magnetic field, in our DFT code (8 atoms): 202 s on 16 vCPUs (Intel Xeon).", "HSE06 Fermi sheets at 0 K, with their orbits in a magnetic field, in our DFT code (8 atoms): 269 s on 16 vCPUs (AMD EPYC).", "r²SCAN with spin–orbit coupling Fermi sheets at 295 K, with their orbits in a magnetic field, in our DFT code (8 atoms): 185 s on 16 vCPUs (Intel Xeon).", "r²SCAN with spin–orbit coupling Fermi sheets at 0 K, with their orbits in a magnetic field, in our DFT code (8 atoms): 220 s on 16 vCPUs (AMD EPYC 9755)."]}